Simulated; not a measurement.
{"what": "The passage of one Cr atom through graphene with a divacancy rebuilt as three pentagons and three heptagons.", "series": ["Metals through graphene with a divacancy rebuilt as three pentagons and three heptagons (the metal changes)", "Cr through openings in graphene (the opening changes)"], "method": "Plane-wave PAW DFT in our DFT code, with a smooth cutoff about 480 eV, Gaussian smearing of 0.05 eV, a dipole correction and a search for lower electronic states at each minimum and top. Structures, and every value that names no other method, are from r²SCAN+rVV10 on a shifted 2×2 k-mesh, at its own lattice constant. The values of HSE06+rVV10, rev-vdW-DF2, RPBE are single points at those structures, and not their own minima or saddles. HSE06's rVV10 has our DFT code's own fitted damping. RPBE has no dispersion. Each value under energies includes the change that r²SCAN+rVV10 gave on a shifted 4×4 k-mesh. The periodic cell is neutral, with one guest, and the sheet free-standing, with no substrate, metal film or field. Energies are static, with no zero-point or thermal terms, and with collinear spin and no spin–orbit coupling.", "search": "The learned potential PET-MAD-S 1.6 proposed the structures: it dropped the atom on up to ten spots of each face (or of one, where they're alike) and put it at 16 random places in the sheet, all within 2.3 Å of the defect's middle, and relaxed 7 ways through, of which 1 had its minima relaxed in DFT. The minima and tops given here were then relaxed in r²SCAN+rVV10, with every atom free and the cell fixed, the tops by a climbing elastic band. The atom was also dropped into the widest channel in r²SCAN+rVV10 itself. The path is the lowest over all those hops, which may be joined through copies by symmetry. Hops that looked far lower than the highest weren't climbed. No path was tried on which the atom stays behind in place of one of the sheet's, so a lower route may exist.", "lab_check": "The barriers are unchecked, as we found no measured one for a metal's passage through a known opening. Against related measurements, mostly on supported sheets or bulk crystals, r²SCAN+rVV10 missed two of our marks. Taking a top under the free atom's energy plus 0.3 eV as passable, it gave 4 of 5 reported outcomes (3 of them inferred with DFT's help), but not the only one that was blocked, Au at bilayer silica. For K on graphene it gave a binding 46% (0.46 eV) stronger, and a height just over 7% lower, than those on graphite, against marks of 25% and 7%. It met our marks on 6 bond lengths in graphene's holes (1.2% off on average; 4 are EXAFS fits of N-doped carbon powders) and on adatoms' sites and magnetism (5 of 6 right, but not Co's site).", "known_errors": "The search can miss a lower path or minimum. A second one, with other random starts and twice the effort, moved 5 of 58 random cases' barriers by over 0.1 eV: one down by 0.4 eV (53%), and four up by 8 to 14%. Another learned potential led DFT to a barrier over 0.1 eV lower in 2 of 27 (by 4 to 5%), and to such a deeper minimum in 1 of 28 (by 7% of its binding). Cells about twice as large moved 10 barriers by 0.05 eV on average (1.5% of their mean, but 45% of the smallest), and their binding energies by up to 7%, though the cases that depend most on the k-mesh weren't among them. In 4 cases VASP, on the same structures, differed by up to 0.02 eV in the barrier (at most 8%) and up to 0.13 eV in the binding energy (29% of that one).", "definitions": "A minimum counts if the guest has pulled none of the sheet's atoms from its place and lies within 3.1 Å of the defect's axis, or else only where no other was found. A landing is the lowest such one that an atom dropped from that side relaxed into, which can lie within the sheet, or at which the proposed paths stopped at over 0.5 Å from the middle on that side, if the way from there has the same top. A barrier is the path's top over that landing, so it leaves out the energy to get away again afterwards. The binding energy is the free atom's and the empty sheet's, less that of the deepest minimum that counts, which needn't lie on the path. A height is over the sheet's middle plane, as that lies about the atom. The solid metal is antiferromagnetic bcc Cr.", "empty_sheet": {"cell": "C70", "unstrained_lattice_constant_A": 2.455, "faces_are_alike": true, "widest_straight_channel_radius_to_the_nuclei_A": 1.59, "buckling_A": 0.01, "cell_moment_muB": {"r²SCAN+rVV10": 0.0, "HSE06+rVV10": 0.0, "rev-vdW-DF2": 0.0, "RPBE": 0.0}, "about_the_moments": "On the finer k-mesh r²SCAN+rVV10 gives the cell 0.71 μB, so these moments, and the splitting of any levels, come partly from the coarser one.", "work_function_of_the_upper_face_eV": 4.74, "about": "This is the lowest form that was found from starts near the plain cut. One whose atoms have hopped to other sites could be lower."}, "free_atom_moment_muB": {"r²SCAN+rVV10": 6.0, "HSE06+rVV10": 6.0, "rev-vdW-DF2": 6.0, "RPBE": 6.0}, "outcome": "In r²SCAN+rVV10 the cell's moment is 4 μB at the upper landing and 2 at the top, so the barrier assumes that the spin changes freely on the way.", "energies": {"barrier_from_above_eV": {"r²SCAN+rVV10": 3.26, "HSE06+rVV10": 4.04, "rev-vdW-DF2": 2.82, "RPBE": 3.16}, "binding_energy_eV": {"r²SCAN+rVV10": 1.68, "HSE06+rVV10": 1.76, "rev-vdW-DF2": 1.65, "RPBE": 1.08}, "top_over_the_free_atom_eV": {"r²SCAN+rVV10": 1.58, "HSE06+rVV10": 2.29, "rev-vdW-DF2": 1.17, "RPBE": 2.08}, "deepest_minimum_over_the_solid_metal_eV": {"r²SCAN+rVV10": 2.07}, "top_over_the_solid_metal_eV": {"r²SCAN+rVV10": 5.33}, "deepest_minimum_over_an_adatom_on_the_perfect_sheet_eV": {"r²SCAN+rVV10": -1.26, "HSE06+rVV10": -1.5, "rev-vdW-DF2": -1.24, "RPBE": -1.12}, "top_over_an_adatom_on_the_perfect_sheet_eV": {"r²SCAN+rVV10": 2.0, "HSE06+rVV10": 2.54, "rev-vdW-DF2": 1.58, "RPBE": 2.04}}, "agreement": {"barrier_from_above": "The 4 functionals span 1.22 eV (37% of r²SCAN+rVV10's value), and agree on the sign.", "binding_energy": "The 4 functionals span 0.68 eV (40% of r²SCAN+rVV10's value), and agree on the sign.", "top_over_the_free_atom": "The 4 functionals span 1.12 eV (71% of r²SCAN+rVV10's value), and agree on the sign."}, "rates": {"about": "log₁₀ of the passages a second of an atom at the upper landing, by Arrhenius's law with an assumed, and not calculated, attempt frequency of 10¹³ per second. It leaves out getting away on the far side, and the atom's leaving by easier ways.", "at_100_C": {"r²SCAN+rVV10": -31.0, "HSE06+rVV10": -41.6, "rev-vdW-DF2": -25.1, "RPBE": -29.7, "spread_in_decades": 16.5}, "at_400_C": {"r²SCAN+rVV10": -11.4, "HSE06+rVV10": -17.2, "rev-vdW-DF2": -8.1, "RPBE": -10.7, "spread_in_decades": 9.1}}, "landing_from_above": {"height_A": 1.6, "nearest_neighbours_A": {"C": [2.26, 2.26, 2.28, 2.28, 2.38]}, "guest_hirshfeld_moment_muB": 4.22, "guest_bader_charge_e": 0.98, "largest_move_of_a_sheet_atom_A": 0.06, "cell_moment_muB": {"r²SCAN+rVV10": 4.0, "HSE06+rVV10": 4.0, "rev-vdW-DF2": 4.0, "RPBE": 4.0}, "work_function_of_the_upper_face_eV": 3.97}, "top_of_the_path": {"height_A": 0.16, "nearest_neighbours_A": {"C": [1.82, 1.82, 1.91, 1.91, 1.95]}, "guest_hirshfeld_moment_muB": 2.03, "guest_bader_charge_e": 1.28, "sheet_bonds_opened": ["C–C from 1.52 to 2.40 Å", "C–C from 1.52 to 2.39 Å"], "largest_move_of_a_sheet_atom_A": 0.83, "cell_moment_muB": {"r²SCAN+rVV10": 2.0, "HSE06+rVV10": 2.0, "rev-vdW-DF2": 2.0, "RPBE": 2.0}, "work_function_of_the_upper_face_eV": 4.42, "energy_of_bending_the_sheet_alone_eV": 6.38}, "path": {"about": "From above to below, in r²SCAN+rVV10, without the finer mesh. Energies count from the landing from above, and the images' include the smearing's entropy.", "steps": [{"minimum_eV": 0.0, "height_A": 1.6, "nearest_neighbours_A": {"C": [2.26, 2.26, 2.28, 2.28, 2.38]}}, {"hop": "climbed", "top_eV": 2.67, "images_height_A": [1.6, 1.59, 1.35, 1.0, 0.82], "images_eV": [0.0, 0.51, 1.74, 2.67, 2.58], "images_cell_moment_muB": [4.0, 4.0, 2.0, 2.0, 0.0]}, {"minimum_eV": 2.58, "height_A": 0.82, "nearest_neighbours_A": {"C": [1.81, 1.82, 1.98, 1.98, 1.99]}}, {"hop": "climbed", "top_eV": 3.24, "images_height_A": [0.82, 0.92, 0.16, -0.64, -0.82], "images_eV": [2.58, 2.58, 3.24, 2.66, 2.58], "images_cell_moment_muB": [0.0, 2.0, 2.0, 0.0, 0.0]}, {"minimum_eV": 2.58, "height_A": -0.82, "nearest_neighbours_A": {"C": [1.81, 1.82, 1.98, 1.98, 1.99]}}, {"hop": "a copy of another by symmetry", "top_eV": 2.67, "images_height_A": [-0.82, -1.0, -1.35, -1.59, -1.6], "images_eV": [2.58, 2.67, 1.74, 0.51, 0.0], "images_cell_moment_muB": [0.0, 2.0, 2.0, 4.0, 4.0]}, {"minimum_eV": 0.0, "height_A": -1.6, "nearest_neighbours_A": {"C": [2.26, 2.26, 2.28, 2.28, 2.38]}}], "crosses_this_far_from_the_axis_A": 1.5}, "structures": {"about": "Cartesian positions in Å, from r²SCAN+rVV10, of the guest and of 24 of the sheet's atoms about its way.", "cell": [[14.728, 0.0, 0.0], [-7.364, 12.755, 0.0], [0.0, 0.0, 14.0]], "empty": ["C -1.27 3.60 0.00", "C -0.17 2.70 0.00", "C 2.36 -2.65 0.00", "C 3.62 -3.43 0.00", "C 2.42 -1.20 0.00", "C 2.42 1.20 0.00", "C 3.75 0.69 0.00", "C 1.12 3.37 0.00", "C 2.36 2.65 0.00", "C 3.75 -0.70 0.00", "C -3.47 0.72 0.00", "C -2.48 -2.90 0.00", "C -1.27 -3.59 0.00", "C -3.48 -0.72 0.00", "C -2.25 -1.50 0.00", "C -2.25 1.50 0.00", "C -2.48 2.90 0.00", "C 1.16 -4.84 0.00", "C -0.17 -2.70 0.00", "C 1.12 -3.37 0.00", "C 0.00 0.00 0.00", "C 1.49 0.00 0.00", "C -0.74 1.29 0.00", "C -0.74 -1.29 0.00"], "landing_from_above": ["Cr 0.85 -1.46 1.59", "C -1.27 3.60 -0.01", "C -0.17 2.71 -0.01", "C 2.37 -2.67 -0.04", "C 3.63 -3.44 -0.02", "C 2.44 -1.20 -0.03", "C 2.45 1.22 0.01", "C 3.76 0.70 0.00", "C 1.11 3.37 0.00", "C 2.37 2.66 0.01", "C 3.76 -0.69 -0.01", "C -3.48 0.72 0.00", "C -2.49 -2.90 0.01", "C -1.29 -3.60 0.01", "C -3.49 -0.72 0.01", "C -2.28 -1.51 0.02", "C -2.26 1.50 -0.01", "C -2.48 2.90 0.00", "C 1.16 -4.86 0.00", "C -0.18 -2.71 -0.02", "C 1.13 -3.39 -0.03", "C -0.02 0.03 -0.04", "C 1.49 0.02 0.01", "C -0.75 1.30 -0.02", "C -0.76 -1.28 0.01"], "top_of_the_path": ["Cr 0.76 -1.32 0.44", "C -1.31 3.67 -0.39", "C -0.22 2.82 -0.27", "C 2.52 -2.88 0.53", "C 3.72 -3.56 0.18", "C 2.64 -1.49 0.74", "C 2.40 1.28 0.06", "C 3.69 0.65 0.20", "C 1.10 3.43 -0.17", "C 2.36 2.72 -0.05", "C 3.77 -0.75 0.44", "C -3.52 0.76 -0.17", "C -2.41 -2.87 0.20", "C -1.23 -3.64 0.44", "C -3.53 -0.68 -0.05", "C -2.31 -1.44 0.07", "C -2.33 1.60 -0.27", "C -2.53 2.97 -0.39", "C 1.22 -5.00 0.18", "C -0.03 -3.03 0.73", "C 1.23 -3.63 0.53", "C -0.18 0.32 -0.02", "C 1.30 0.37 0.04", "C -0.87 1.50 -0.20", "C -0.98 -0.94 0.05"]}, "run_times": ["relaxation with r²SCAN+rVV10 in our DFT code (2 atoms): 4 s on 8 vCPUs (AMD EPYC).", "starting structures, relaxed by the learned potential PET-MAD-S 1.6 (70 atoms): 69 s on 4 vCPUs (AMD EPYC).", "r²SCAN+rVV10 relaxations in our DFT code, with searches for lower electronic states, 11 runs (70 to 71 atoms): 52 to 643 s each on 16 vCPUs (AMD EPYC, AMD EPYC 9755, Intel Xeon).", "a search for resting places and paths, by the learned potential PET-MAD-S 1.6 (71 atoms): 478 s on 8 vCPUs (Intel Xeon).", "r²SCAN+rVV10 climbing elastic band in our DFT code, with a search for lower electronic states at its top, 2 runs (71 atoms): 972 to 996 s each on 16 vCPUs (AMD EPYC).", "single points in our DFT code, with searches for lower electronic states, by r²SCAN+rVV10, rev-vdW-DF2, RPBE, 4 runs (1 to 71 atoms): 35 to 604 s each on 16 vCPUs (AMD EPYC, Intel Xeon).", "HSE06+rVV10 single point in our DFT code, started from r²SCAN+rVV10's, with searches for lower electronic states, 2 runs (71 atoms): 492 to 1,809 s each on 16 vCPUs (AMD EPYC, Intel Xeon).", "single points in our DFT code, with searches for lower electronic states, by r²SCAN+rVV10 (70 atoms): 187 s on 16 vCPUs (AMD EPYC).", "HSE06+rVV10 single point in our DFT code, started from r²SCAN+rVV10's, with searches for lower electronic states, 2 runs (1 to 70 atoms): 17 to 22 s each on one H200.", "r²SCAN+rVV10 relaxation of the solid metal in our DFT code (2 atoms): 10 s on 8 vCPUs (AMD EPYC)."]}